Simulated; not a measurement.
{"fragment": "H", "formula": "H", "covered_by": "CO*, 10 in the cell, or 5.9 a nm²", "face": "Ru(10-15)", "about": "Part of a network of reactions for the thermal atomic layer deposition of Ru on itself. The slab was cut from the crystal at rev-vdW-DF2's lattice (a = 2.711, c = 4.276 Å), and is 7.2 Å thick, with its lowest 50% of atoms held. It has narrow (0001) terraces, between steps of both close-packed sorts. In rev-vdW-DF2's tests of this slab with Cl, CO and an adatom, a finer k-mesh than the energies' moved an energy of adsorption by up to 0.01 eV (0.6%), a wider cell (where the site was the same) by 0.01 eV (0.6%), and more held layers by 0.13 eV (7.0%), where the percentages are of those energies' mean size.", "method": "Plane-wave PAW DFT in our DFT code. rev-vdW-DF2 made the structures and vibrations, from starts that learned potentials proposed, and r²SCAN+rVV10, optB88-vdW and RPBE are single points on those structures. optB88-vdW is close kin to rev-vdW-DF2, so their agreement shows little. RPBE has no dispersion, so it binds large fragments too weakly, to the slab and to each other. A star marks what is adsorbed. Energies are electronic, with no zero-point energy unless they say so. PET-MAD ran with D3 dispersion. The slab is Ru100, with its lowest 50 atoms held, in a cell of 1.69 nm² by 22.5 Å, with a dipole correction. Its k-mesh is 2×2 shifted for structures and 2×2 shifted for energies, which are extrapolated from a Gaussian smearing of 0.2 eV. Each energy had a search for lower electronic states. rev-vdW-DF2's also tested for a magnet, and the other methods have spin only where it found one. In a bond or a structure the slab's atoms are marked (s) and the layer's (l), and z is from the slab's highest atom under the layer alone. Atoms count as bonded within 1.22 times the sum of their covalent radii plus 0.1 Å, and hollows of different stacking aren't told apart. Wavenumbers are with the slab held still, so by the reduced mass the stretch of a bond to one of its atoms is too low, by up to about half where that atom is much the lighter. The layer is held still too, so the stretch of a heavy atom's bond to one of its light atoms can be several times too low. The layer's copies are spectators, and whatever the equation names is added to them. Every structure has that same count, which stay whole on the slab but are arranged anew, and its energy is taken against the layer alone, as its own search arranged it, which needn't be the lowest way. What is added can squeeze the spectators into the rest of a small cell, which can cost more than on a wide face at this coverage. Only a metal atom that is added, bare or in a complex, may bond to spectators, and not if one of its ligands is their like. Any other bond to one counts as another species, and so as another step. Whether such a layer would form, or last at a process's temperature, isn't tested here.", "the_layer_alone_in_rev-vdW-DF2": {"copies_by_their_bonds": {"C to 2 Ru": 10}}, "known_errors": ["Against 9 binding energies of H, O and small molecules on Ru, Rh and Ir, derived from measurements, the mean absolute error was 0.33 eV (29% of the mean size) in rev-vdW-DF2, 0.49 (43%) in r²SCAN+rVV10, 0.33 (29%) in optB88-vdW and 0.29 (25%) in RPBE. In rev-vdW-DF2, all of them were too strong. RPBE's error is mostly that of NH₃ and two alkanes, which it binds too weakly or not at all. In rev-vdW-DF2, 7 differences between them of over 0.2 eV (0.61 on average) were 25% off, and 100% had the right sign. So rev-vdW-DF2 missed our pass mark (0.2 eV and 25%, with differences under 50% off and 85% right in sign). Trends between faces are barely tested. No measured case had a halogen, a precursor or a large ligand, or was on Mo or a compound.", "That check is of clean faces. Among spectators only two values were checked, water's binding among O on Ru and CO's barrier to burning among O on Rh (with 0.44 of a layer, against the measured 0.5), and the mean absolute error was 0.18 eV (20% of the mean size) in rev-vdW-DF2, 0.33 (37%) in r²SCAN+rVV10, 0.18 (21%) in optB88-vdW and 0.27 (30%) in RPBE. These are too few for a pass.", "A lower arrangement may exist. A fragment that is no step's reactant has seldom had such a start.", "Of 161 random states and tops on covered faces, a search twice as long from another seed found one lower by over 0.1 eV for 29 (18%), by 1.12 eV at most, and only a higher one for 25. It found one for 1 of the 2 that had none.", "In 14 random cases with no spin in the narrower cells, VASP's r²SCAN+rVV10 gave the saddles' heights over their two ends within 0.008 eV of this program's on average (1.0% of their mean size), and 0.04 eV at worst."], "search": "The learned potential PET-MAD relaxed 66 starts, and then 32 changes to the lowest. Some were set aside, as it bonded to a spectator (10 starts). Another learned potential relaxed the lowest again. DFT relaxed 4 of the proposed structures.", "reaction": "0.5 H2(g) → H*", "its_energy_eV": {"covered": {"rev-vdW-DF2": -0.61, "r²SCAN+rVV10": -0.73, "optB88-vdW": -0.61, "RPBE": -0.42, "range": "0.31 eV, 52% of their mean size (0.12 eV without RPBE)", "signs": "agree"}, "clean": {"rev-vdW-DF2": -0.64, "r²SCAN+rVV10": -0.76, "optB88-vdW": -0.61, "RPBE": -0.53}}, "rise_from_the_clean_face_eV": {"rev-vdW-DF2": 0.03, "r²SCAN+rVV10": 0.03, "optB88-vdW": 0.0, "RPBE": 0.1, "range": "0.10 eV, of values near zero (0.03 eV without RPBE)", "signs": "too near zero to tell"}, "in_rev-vdW-DF2": {"bonded": "H to 3 Ru", "bonded_on_the_clean_face": "H to 2 Ru", "bonds_to_the_slab_Å": {"H1–Ru(s)": [1.88, 1.9, 1.92]}, "bader_charge_e": -0.23, "work_function_eV": {"the_layer_alone": 6.59, "with_it": 6.48}, "wavenumbers_cm-1": "723 814 1124", "to_the_nearest_spectators_Å": ["H1–C(l) 3.24", "H1–C(l) 3.60", "H1–C(l) 4.05"], "structure_Å": "H1 0.00 0.00 -0.12; Ru(s) 0.98 0.53 -1.64; Ru(s) -1.65 0.64 -0.87; Ru(s) -0.32 -1.72 -0.87; C(l) 1.65 2.45 1.21; C(l) -1.88 -2.65 1.44; C(l) 3.72 0.51 1.40"}, "notes": ["Some of the clean face's values are from a cell of another width."], "run_times": ["a search for a fragment's layers with the learned potential PET-MAD (170 atoms): 7,143 s on 16 vCPUs (AMD EPYC).", "anneals by molecular dynamics, and relaxations with a learned potential, and not DFT (120 atoms): 60 s on one shared H100.", "relaxations with a learned potential, and not DFT, 2 runs (120 to 121 atoms): 2 to 4 s each on one shared H100.", "rev-vdW-DF2 relaxation of a slab in our DFT code, 8 runs (120 to 121 atoms): 324 to 998 s each on 16 vCPUs (AMD EPYC, Intel Xeon).", "rev-vdW-DF2 single point on a slab in our DFT code, with a search for lower electronic states, 4 runs (120 to 121 atoms): 120 to 1,564 s each on 16 vCPUs (AMD EPYC, Intel Xeon).", "a search for a fragment's poses with the learned potential PET-MAD (101 atoms): 103 s on 16 vCPUs (AMD EPYC).", "a search for a fragment's poses among spectators with the learned potential PET-MAD (121 atoms): 380 s on 16 vCPUs (AMD EPYC).", "r²SCAN+rVV10 single point on a slab in our DFT code, with a search for lower electronic states, 2 runs (120 to 121 atoms): 281 to 765 s each on 16 vCPUs (AMD EPYC, Intel Xeon).", "optB88-vdW single point on a slab in our DFT code, with a search for lower electronic states, 2 runs (120 to 121 atoms): 86 to 189 s each on 16 vCPUs (Intel Xeon).", "RPBE single point on a slab in our DFT code, with a search for lower electronic states, 2 runs (120 to 121 atoms): 45 to 72 s each on 16 vCPUs (AMD EPYC).", "rev-vdW-DF2 force constants of an adsorbate by finite differences in our DFT code (121 atoms): 354 s on 16 vCPUs (Intel Xeon)."]}